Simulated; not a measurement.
{"subject": "Diffusion of one N adatom on monolayer 1T-PtS₂", "series": ["Adatoms on monolayer 1T-PtS₂, in which the adatom changes", "N adatoms on free-standing monolayers, in which the monolayer changes"], "substrate": "The cell has Pt₁₆S₃₂ and one adatom, in 14.09 × 14.09 Å at 60°, and is 18.0 Å high. The sheet is free-standing, with no atom held, and its unstrained r²SCAN+rVV10 lattice constant is 3.523 Å. The clean slab was relaxed in each semilocal method, also from one random shake, which found nothing lower by over 0.02 eV.", "method": {"r²SCAN+rVV10": "Plane-wave PAW in the DFT code, with a cutoff of 570 eV (the middle of a smooth one), 2 × 2 k-points centred on Γ, Gaussian smearing of 0.01 eV extrapolated to zero, and a dipole correction. Spin is collinear, with a free moment. Each site and saddle is converged to 0.03 eV/Å on DFT's own forces, and each saddle's DFT curvature along its path is negative or nearly zero, unless a doubt says otherwise. Forces had an SCF tolerance of 1e-6 eV an atom, which is looser than the default. Each energy had the default, and the program's search for lower electronic states.", "rev-vdW-DF2": "Converged in the same way at its own lattice constant (+0.8%), with a cutoff of 510 eV. Its points began at r²SCAN+rVV10's, and it had no search of its own for other sites or paths.", "PBEsol": "Converged in the same way at its own lattice constant (+0.3%), with a cutoff of 510 eV. Its points began at r²SCAN+rVV10's, and it had no search of its own for other sites or paths.", "HSE06+D3(BJ)": "Single points on r²SCAN+rVV10's structures, at 510 eV, with the search for lower electronic states. D3 has its published weights, under which its coefficients can jump along a path, so the barriers are HSE06's without it. Only each route's highest saddle was repeated.", "search": "The learned potential PET-MAD-S v1.6.0 and then PET-OMat-S v1.0.0, corrected to this case's 51 r²SCAN+rVV10 points, proposed the structures. From 8 unlike places it found 4 sites and traced 9 paths between sites. Exchange with the surface's atoms isn't covered. Every energy here is DFT's, but which sites a saddle joins, and the stability of each point in other directions, rest on that corrected potential.", "left_out": "The energies have no zero-point or thermal part, and no spin–orbit coupling. The cell is neutral, and the surface has no defects but those named."}, "known_errors": ["Against 87 measured barriers on flat faces, mostly of metals, r²SCAN+rVV10's median error is 26% (0.08 eV), more often too high than too low, which misses our mark of 20%. Between cases that share an adatom or a substrate and differ by over 0.1 eV, it has the right order in 169 of 186 pairs, with a mean error of 47% of the mean difference. The measurements have errors too, and those of different laboratories sometimes differ severalfold. Only 9 of them aren't on metals (Ge(001), Si(001), TiO2(110), graphene), and there the median error is 31% (0.09 eV), or 26% in PBEsol.", "Against 26 measured adsorption energies of metal atoms, nearly all on metals, r²SCAN+rVV10's median error is 26% (0.53 eV; always guessing the measured median gives 15%), and it binds too strongly in 21. That misses our mark of 10%.", "A harder search from other starts, begun on another potential, was made for 10 random cases of this sort. It changed 1 of 8 barriers by over 0.03 eV (+0.03 eV), and 1 more had a value in only one of the searches. Rearranged structures are only met by chance, and it met one over 0.1 eV below the usual search's lowest in none of those cases. In one its lowest site was 0.4 eV (15%) higher.", "In 5 random cases on sheets, a wider cell changed barriers by a mean of 0.01 eV (2% of their mean size) and at most 0.02 eV, and adsorption energies by a mean of 0.03 eV (1% of their mean size) and at most 0.08 eV. In 1 case the larger cell gave no barrier."], "meanings": "An adsorption energy is from the clean slab and the free atom, and is negative where the atom binds. A barrier for hopping is the highest saddle on the lowest route that was found from the adatom's lowest site to a copy of it, less that site's energy. A structure counts as rearranged, and not as a site, if an atom of the slab has left its place, or if the adatom lies over 2 Å below where it would touch the slab from above (by covalent radii).", "doubts": ["Some of these results are doubtful; see the notes after them."], "energies_eV": {"barrier for hopping, in the easiest direction": {"r²SCAN+rVV10": 1.755, "rev-vdW-DF2": 1.603, "PBEsol": 1.57, "HSE06": 1.87}, "adsorption energy": {"r²SCAN+rVV10": -2.171, "rev-vdW-DF2": -2.6, "PBEsol": -2.944, "HSE06+D3(BJ)": -2.073}, "adsorption energy in the rearranged structure": {"r²SCAN+rVV10": -2.27}}, "agreement_between_methods": ["The barrier for hopping spans 0.300 eV among these 4 methods, or 18% of their mean size.", "The adsorption energy spans 0.871 eV among these 4 methods, or 36% of their mean size.", "They agree on the sign of each energy that more than one of them gives."], "routes_in_r²SCAN+rVV10": {"barrier for hopping, in the easiest direction": "Routes of this height span the whole plane. On the corrected potential one of them has 4 moves, of 1.4, 1.8, 1.9 and 1.4 Å, and advances by (3.5, 0.0) Å."}, "sites_and_saddles_in_r²SCAN+rVV10": {"lowest site": {"place": "a bond's middle", "nearest_neighbours_A": "1 S at 1.58, 1 Pt at 2.00", "height_over_the_clean_slab's_outermost_atom_A": 0.57, "most_displaced_atom_of_the_slab": "S, by 0.68 Å", "adatom's_Bader_charge_e": -1.03, "adatom's_Hirshfeld_moment_muB": 0.52, "cell's_moment_muB": 1.0, "highest_filled_and_lowest_empty_level_at_the_sampled_k_points_from_the_vacuum_eV": {"r²SCAN+rVV10": [-6.4, -5.67], "HSE06+D3(BJ)": [-6.73, -5.36]}, "atoms_around_the_adatom_A": "N 0.00 0.00 0.00; S 1.36 0.79 -0.20; Pt -1.01 -0.58 -1.62; S -1.00 -2.68 -0.51; S -2.82 0.48 -0.51; Pt 2.67 -0.47 -1.74; Pt 0.93 2.55 -1.74; S 0.81 -1.45 -2.87; S -0.85 1.44 -2.87; S 2.64 -2.54 -0.52; S -0.88 3.56 -0.52; Pt 0.85 -3.56 -1.76; Pt -2.66 2.52 -1.76"}, "saddle of the hop": {"energy_over_the_lowest_site_eV": 1.755, "place": "0.8 Å from the site above a chalcogen of the lower plane", "nearest_neighbours_A": "1 S at 1.62", "height_over_the_clean_slab's_outermost_atom_A": 1.14, "most_displaced_atom_of_the_slab": "S, by 0.35 Å", "adatom's_Bader_charge_e": -0.92, "adatom's_Hirshfeld_moment_muB": 0.26, "cell's_moment_muB": 1.0, "highest_filled_and_lowest_empty_level_at_the_sampled_k_points_from_the_vacuum_eV": {"r²SCAN+rVV10": [-5.98, -5.58], "HSE06+D3(BJ)": [-6.22, -5.4]}, "adatom's_rough_share_of_the_motion_along_the_path": 0.4, "atoms_around_the_adatom_A": "N 0.00 0.00 0.00; S -0.74 -0.97 -1.07; S 0.62 1.60 -1.03; Pt -1.05 0.86 -2.53; S 2.57 -1.23 -1.17; Pt 0.78 -2.17 -2.39; Pt 2.49 0.83 -2.34; S -2.78 1.88 -1.21; S 0.78 -0.16 -3.69"}, "rearranged structure": {"energy_over_the_lowest_site_eV": -0.099, "nearest_neighbours_A": "1 S at 1.61, 2 Pt at 2.07", "height_over_the_clean_slab's_outermost_atom_A": -0.21, "most_displaced_atom_of_the_slab": "S, by 1.04 Å, with its neighbours 1 N at 1.61, 1 Pt at 2.38 Å", "adatom's_Bader_charge_e": -1.05, "adatom's_Hirshfeld_moment_muB": 0.5, "cell's_moment_muB": 1.0, "highest_filled_and_lowest_empty_level_at_the_sampled_k_points_from_the_vacuum_eV": {"r²SCAN+rVV10": [-6.23, -5.43]}, "atoms_around_the_adatom_A": "N 0.00 0.00 0.00; S -0.01 1.26 0.99; Pt -1.70 -0.53 -1.05; Pt 1.70 -0.53 -1.05; S 0.00 -1.56 -2.37; Pt 0.00 2.73 -0.88; S 1.75 -2.57 0.16; S -1.75 -2.57 0.16; S -1.67 1.59 -2.15; S 1.68 1.60 -2.16; S -3.45 0.52 0.24; S 3.45 0.53 0.23; Pt 0.00 -3.57 -1.10; S -1.81 3.75 0.26; S 1.81 3.75 0.26"}}, "clean_surface": {"band_edges_on_a_Γ_centred_3x3_mesh_from_the_vacuum_eV": {"r²SCAN+rVV10": [-6.68, -4.6], "HSE06+D3(BJ)": [-7.04, -4.33]}, "the_same_at_the_k_points_of_the_adatom's_runs,_which_can_miss_the_edges": {"r²SCAN+rVV10": [-6.68, -4.6], "HSE06+D3(BJ)": [-7.08, -4.33]}}, "free_atom": {"moment_muB": {"r²SCAN+rVV10": 3.0, "rev-vdW-DF2": 3.0, "PBEsol": 3.0, "HSE06+D3(BJ)": 3.0}}, "notes_on_the_results": {"doubts": ["The search met a structure in which the atom has gone beneath the surface, or displaced or reacted with its atoms, and which is 0.10 eV lower in r²SCAN+rVV10. So any barriers are those of a metastable adatom, and the barrier to that structure, which wasn't calculated, may be lower.", "In r²SCAN+rVV10 a path between sites that is lower than the hop leads down into a rearranged structure, on the corrected potential. It wasn't counted as a hop, so the atom may well sink or react before it hops, and no rates are given."]}, "run_times": ["r²SCAN+rVV10 scan of a sheet's lattice constant in the DFT code (3 atoms): 19 s on 8 vCPUs (AMD EPYC).", "r²SCAN+rVV10 relaxation of a clean slab (48 atoms): 124 s on 16 vCPUs (AMD EPYC).", "search for sites and paths on the learned potential PET-MAD-S v1.6.0 (49 atoms): 160 s on 8 vCPUs (AMD EPYC).", "r²SCAN+rVV10 single points that steer the search in the DFT code, 15 runs (49 atoms): 12 to 34 s each on one H100.", "search for sites and paths on the learned potential PET-OMat-S v1.0.0, corrected to the DFT points so far, 2 runs (49 atoms): 685 to 1,843 s each on 8 vCPUs (Intel Xeon).", "search for sites and paths on the learned potential PET-OMat-S v1.0.0, corrected to the DFT points so far, 2 runs (49 atoms): 917 to 999 s each on 16 vCPUs (AMD EPYC, Intel Xeon).", "r²SCAN+rVV10 points that settle a minimum, and its search for lower states, in the DFT code, 2 runs (49 atoms): 37 to 55 s each on one H100.", "r²SCAN+rVV10 points that settle a saddle, and its search for lower states, in the DFT code, 2 runs (49 atoms): 56 to 77 s each on one H100.", "r²SCAN+rVV10 single point of a clean slab, with the search for lower states, in the DFT code (48 atoms): 245 s on 16 vCPUs (AMD EPYC 9755).", "r²SCAN+rVV10 states of a free atom in the DFT code (1 atoms): 46 s on 8 vCPUs (AMD EPYC).", "r²SCAN+rVV10 single point of a clean slab, for its band edges, in the DFT code (48 atoms): 8 s on one H100.", "rev-vdW-DF2 scan of a sheet's lattice constant in the DFT code (3 atoms): 51 s on 8 vCPUs (Intel Xeon).", "rev-vdW-DF2 relaxation of a clean slab, 2 runs (48 atoms): 15 to 245 s each on 16 vCPUs (Intel Xeon).", "rev-vdW-DF2 single point of a clean slab, with the search for lower states, in the DFT code (48 atoms): 15 s on one H100.", "rev-vdW-DF2 states of a free atom in the DFT code (1 atoms): 34 s on 8 vCPUs (AMD EPYC).", "rev-vdW-DF2 points that settle a minimum, and its search for lower states, in the DFT code (49 atoms): 23 s on one H100.", "rev-vdW-DF2 points that settle a saddle, and its search for lower states, in the DFT code (49 atoms): 38 s on one H100.", "PBEsol scan of a sheet's lattice constant in the DFT code (3 atoms): 34 s on 8 vCPUs (Intel Xeon).", "PBEsol relaxation of a clean slab, 2 runs (48 atoms): 13 to 53 s each on 16 vCPUs (AMD EPYC, Intel Xeon).", "PBEsol single point of a clean slab, with the search for lower states, in the DFT code (48 atoms): 11 s on one H100.", "PBEsol states of a free atom in the DFT code (1 atoms): 15 s on 8 vCPUs (AMD EPYC).", "PBEsol points that settle a minimum, and its search for lower states, in the DFT code (49 atoms): 22 s on one H100.", "PBEsol points that settle a saddle, and its search for lower states, in the DFT code (49 atoms): 32 s on one H100.", "HSE06+D3(BJ) single point of a clean slab, with the search for lower states, in the DFT code (48 atoms): 460 s on 32 vCPUs (AMD EPYC).", "HSE06+D3(BJ) states of a free atom in the DFT code (1 atoms): 25 s on 8 vCPUs (AMD EPYC).", "HSE06+D3(BJ) single point of a clean slab, for its band edges, in the DFT code (48 atoms): 9 s on one H100.", "HSE06+D3(BJ) single points, with the search for lower states, in the DFT code (49 atoms): 65 s on one H100."]}